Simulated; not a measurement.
{"formula": "Nb5Sb4", "space_group": "I4/m", "property": "relaxed structure and formation energy", "method": {"name": "r²SCAN", "program": "dft", "known_error": "On compounds other than oxides and halides in our tests, it missed measured formation enthalpies by 0.06 eV per atom and volumes by 1.6% on average."}, "notes": ["A learned potential took the relaxation's first steps, and DFT finished it. No distortion of lower symmetry was looked for, except any that an order of spins or orbitals brings, so the crystal may be unstable against one.", "The values with spin–orbit coupling rest on a further run, with no atom moved. All the others leave it out.", "The hull is built from a list of measured and predicted phases of these elements, in the same method. Most of those were relaxed by a learned potential and then loosely by DFT, which in a few left the potential's cell as it was.", "In our tests the cohesive energies of 22 transition metals missed by 0.4 eV per atom on average, and a compound carries its elements' errors in proportion.", "The states at the Fermi level are averaged over about 0.1 eV.", "A label such as Nb1 counts that element's sites, in the structure's order.", "The formation energy is relative to bcc Nb and rhombohedral Sb.", "The relaxed crystal is itself among the listed phases, one from the Materials Project."], "caution": "Some of these results are doubtful; see the notes after them.", "values": {"formation_energy_eV_per_atom": -0.367, "energy_above_hull_meV_per_atom": 0, "cohesive_energy_eV_per_atom": 5.07, "band_gap_eV": 0.0, "states_at_fermi_level_per_eV_per_atom": 0.46, "unenhanced_sommerfeld_coefficient_mJ_per_K2_per_mol_of_atoms": 1.08, "density_g_per_cm3": 8.18, "volume_Å3_per_atom": 21.46, "magnetic_order": "none", "formation_energy_with_spin_orbit_eV_per_atom": -0.367, "band_gap_with_spin_orbit_eV": 0.0, "states_at_fermi_level_with_spin_orbit_per_eV_per_atom": 0.45, "dimensions_of_bonding": 3, "is_polar": false, "nearest_neighbours_Å": {"Nb–Sb": 2.8, "Nb–Nb": 2.96}, "neighbours": {"Nb1": "8 Nb at 2.96 Å and 4 Sb at 3.08 Å [distorted cuboctahedron]", "Nb2": "5 Sb (1 at 2.80, 2 at 2.81 and 2 at 2.84 Å) and 6 Nb (2 at 2.96, 2 at 3.34 and 2 at 3.37 Å)", "Sb": "6 Nb at 2.80 to 3.08 Å"}, "shortest_distances_of_other_pairs_Å": {"Sb–Sb": 3.58}, "lowest_mixture_of_other_formulas": [{"formula": "Nb3Sb", "space_group": "Pm-3n", "share_of_atoms": 0.533, "formation_energy_eV_per_atom": -0.364, "structure_is_from": "the Materials Project"}, {"formula": "NbSb2", "space_group": "C2/m", "share_of_atoms": 0.467, "formation_energy_eV_per_atom": -0.319, "structure_is_from": "the Materials Project"}], "energy_above_that_mixture_meV_per_atom": -24}, "measured": ["Measured at an unlisted temperature: a = 10.314 Å and c = 3.557 Å (Acta Chemica Scandinavica 18, 1180, 1964; COD 1538078). The relaxed volume is 2.1% larger. In the measured cell, the relaxed fractional coordinates put every atom within 0.14 Å of its measured place.", "Measured: band gap 0 eV (a metal, no gap).", "Measured: density 8.17 g/cm³.", "Measured: volume 21.02 Å³/atom (diffraction)."], "structure": {"cell": {"a": 10.386, "c": 3.581}, "sites": [["Nb", "2a", 0, 0, 0], ["Nb", "8h", 0.3113, 0.3733, 0], ["Sb", "8h", 0.0543, 0.2913, 0]], "relaxed_in": "r²SCAN", "before_relaxation": {"source": "a measured one from the Crystallography Open Database", "space_group": "I4/m", "cell": {"a": 10.314, "c": 3.557}, "sites": [["Nb", "2a", 0, 0, 0], ["Nb", "8h", 0.31, 0.38, 0], ["Sb", "8h", 0.06, 0.28, 0]]}}, "notes_on_the_results": {"notes": ["Learned potentials relaxed some other structures of this formula and put them higher, and DFT didn't calculate them, so one may still be lower.", "No lower state came from starting with parallel spins."]}, "run_times": {"relaxation_and_ground_state": ["r²SCAN single point, 4 runs (9 atoms): from 5 s (160 k-points, light settings) to 28 s (160 k-points, spin-polarised, light settings) on 4 vCPUs (AMD EPYC), summing to 55 s.", "r²SCAN single point (9 atoms, 648 k-points): 7 s on 16 vCPUs (AMD EPYC).", "r²SCAN relaxation (9 atoms, 192 k-points, 6 steps): 13 s on 16 vCPUs (AMD EPYC).", "r²SCAN single point with band energies (9 atoms, 324 k-points, bands at 195 k-points): 17 s on 16 vCPUs (Intel Xeon).", "r²SCAN single point with density of states (9 atoms, 135 k-points, 1,080-point k-mesh for the density of states): 6 s on 16 vCPUs (AMD EPYC).", "r²SCAN+SOC single point with density of states (9 atoms, 135 k-points, 1,080-point k-mesh for the density of states): 64 s on 16 vCPUs (AMD EPYC).", "Together these used 32 vCPU-minutes."]}}